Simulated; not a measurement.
{"formula": "AgTi3Te6", "space_group": "R-3", "property": "band gap", "method": {"name": "HSE06, without phonons or spin–orbit coupling", "program": "dft", "known_error": "In our tests HSE06 left no gap in two magnets that are measured to have one of about 1 eV or more."}, "notes": ["The calculation keeps the crystal's symmetry, so it could miss a gap that needs orbitals or charges to order, or atoms to pair."], "caution": "Some of these results are doubtful; see the notes after them.", "structure": {"cell": {"a": 6.678, "c": 20.639}, "sites": [["Ag", "3a", 0, 0, 0], ["Ti", "3b", 0, 0, 0.5], ["Ti", "6c", 0, 0, 0.1628], ["Te", "18f", 0.0028, 0.3474, 0.9143]], "relaxed_in": "r²SCAN+rVV10", "starting_structure": "a calculated one from the Open Quantum Materials Database"}, "values": {"band_gap_eV": 0.0, "sizes_of_the_largest_moments_within_atomic_spheres_μB": {"Ti": 0.77}}, "ground_state": {"method": "r²SCAN+rVV10", "program": "dft", "energy_above_hull_meV_per_atom": 38, "band_gap_eV": 0.0, "band_gap_with_spin_orbit_eV": 0.0, "magnetic_order": "antiferromagnetic", "kind_of_order_is_decided_in_this_method": false}, "notes_on_the_results": {"notes": ["HSE06's state is the lower of two that were found with the d or f orbitals filled differently, by 6 meV per atom.", "The remaining notes are on the crystal's structure and ground state.", "The magnetic order is undecided, since the lowest states are too close to rank with confidence. DFT often gives a metal weak moments that the real one lacks, so this one's may not be real."]}, "run_times": {"this_property": ["HSE06 single point with band energies (20 atoms, 32 k-points, bands at 4 k-points, spin-polarised): 3.0 min on 32 vCPUs (AMD EPYC).", "PBEsol+U single point (20 atoms, 16 k-points, spin-polarised): 23 s on 4 vCPUs (AMD EPYC).", "PBEsol+U search for the lowest filling of the orbitals (20 atoms, 16 k-points, spin-polarised, light settings): 3.8 min on 16 vCPUs (AMD EPYC).", "PBEsol+U single point, 5 runs (20 atoms, 16 k-points, spin-polarised): 72 s to 2.4 min each on 4 vCPUs (AMD EPYC), summing to 8.1 min.", "HSE06 single point with band energies (20 atoms, 32 k-points, bands at 4 k-points, spin-polarised): 1.8 h on 32 vCPUs (AMD EPYC).", "Together these used 62 vCPU-hours."]}}